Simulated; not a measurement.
{"formula": "TbRh3C", "space_group": "Pm-3m", "property": "plasma frequency and Fermi velocity", "method": {"name": "r²SCAN", "program": "Our DFT code and BoltzTraP2 26.3.1", "known_error": "In our tests on 28 metals, its plasma frequencies missed the measured ones by 13% in the median and were mostly too high, most of all in the magnets Fe and FeSn, at 1.7 and 2.6 times the measured."}, "notes": ["BoltzTraP2 interpolated the bands from 650 irreducible k-points. The sums over the Fermi surface are at 300 K, without spin–orbit coupling. The plasma frequency is Drude's, unscreened. All electrons are taken to have one mean free path λ, which isn't calculated. Correlations that make electrons heavier are left out.", "The remaining notes are on the crystal's structure and ground state.", "Tb is calculated as trivalent, with its 4f electrons held in the core, so their moment and levels are left out. Its PAW file is pslibrary's, regenerated with an added f projector that was set by agreement with VASP."], "structure": {"cell": {"a": 4.151}, "sites": [["Tb", "1a", 0, 0, 0], ["Rh", "3c", 0, 0.5, 0.5], ["C", "1b", 0.5, 0.5, 0.5]], "relaxed_in": "r²SCAN", "starting_structure": "a calculated one from the Materials Project"}, "values": {"plasma_frequency_eV": 2.2, "rms_fermi_velocity_1e5_m_per_s": 5.11, "resistivity_times_mean_free_path_1e-16_ohm_m2": 61.8}, "ground_state": {"method": "r²SCAN", "program": "our DFT code", "energy_above_hull_meV_per_atom": 12, "magnetic_order_without_4f_moments": "none"}, "run_times": {"this_property": ["Our DFT code, r²SCAN single point with band energies, 7 runs (5 atoms, 686 k-points): from 5 s (bands at 56 k-points) to 16 s (bands at 650 k-points) on 4 vCPUs (AMD EPYC), summing to 69 s.", "BoltzTraP2, band interpolation and Boltzmann transport, 4 runs (5 atoms): from 5 s (4 bands, 56 irreducible k-points) to 10 s (6 bands, 650 irreducible k-points) on 4 vCPUs (AMD EPYC), summing to 26 s.", "Together these used 6.3 vCPU-minutes."]}}